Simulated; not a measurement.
{"formula": "Tl3PbU3Se8", "space_group": "R-3m", "property": "magnetic ground state among collinear orders", "method": {"name": "r²SCAN+rVV10", "program": "dft", "known_error": "On compounds of Ce, Yb and the actinides in our tests, it told rightly whether a magnet has a net moment or is an antiferromagnet in 29 of 41, and gave moments to 30 of 43 that have no magnetic order. Its competing phases and elements may have used any of our builds. Put on one zero, their energies agreed within 0.13 meV per atom in nine of ten, but about one magnetic run in fifty ended in another state."}, "notes": ["The moments are spins alone, and a site's is that within a sphere whose radius is about 0.4 of its atom's shortest bond.", "A label such as Se1 counts that element's sites, in the structure's order.", "The values with spin–orbit coupling rest on a further run, with no atom moved and the spins started along c. All the others leave it out. A small change in an actinide's spin doesn't show that the coupling matters little.", "The polarisation is averaged over about 0.1 eV.", "A partly filled 5f shell has several states in r²SCAN, and a calculation can end in one that is up to 0.1 eV per atom above the lowest, with another gap and another ranking of the magnetic orders.", "The moments on uranium are the spins alone, without the orbital moment, which opposes the spin and is usually as large or larger. The real moments on uranium, and their order, may be quite different, or they may vanish.", "r²SCAN+rVV10 can give a metal moments that are too large, or that the real one lacks, and can choose the wrong order."], "caution": "Some of these results are doubtful; see the notes after them.", "values": {"magnetic_order": "ferromagnetic", "kind_of_order_is_decided_in_this_method": false, "net_moment_μB_per_formula_unit": 7.0, "magnetisation_T": 0.17, "site_moments_μB": {"U": 2.24, "Se1": -0.06, "Se2": -0.07}, "spin_polarisation_at_fermi_level_percent": 100, "whole_band_gap_of_the_insulating_spin_eV": 2.2, "with_spin_orbit": {"sizes_of_spin_moments_μB": {"U": 2.09}, "net_spin_moment_μB_per_formula_unit": 6.65}, "without_it_on_the_same_k_points": {"sizes_of_spin_moments_μB": {"U": 2.24}, "net_spin_moment_μB_per_formula_unit": 7.0}, "list_of_orders": [{"order": "spins opposed in none of the U–U pairs at 4.24 Å and all at 7.89 Å", "energy_meV_per_magnetic_atom": -0.2}, {"order": "parallel spins", "energy_meV_per_magnetic_atom": 0}, {"order": "spins opposed in 1/3 of the U–U pairs at 4.24 Å and 1/3 at 7.89 Å", "energy_meV_per_magnetic_atom": 56}, {"order": "spins opposed in 1/3 of the U–U pairs at 4.24 Å and 1/6 at 7.89 Å", "energy_meV_per_magnetic_atom": 56}]}, "structure": {"cell": {"a": 8.482, "c": 22.514}, "sites": [["Tl", "9d", 0.5, 0, 0.5], ["Pb", "3a", 0, 0, 0], ["U", "9e", 0.5, 0, 0], ["Se", "6c", 0, 0, 0.2639], ["Se", "18h", 0.1561, 0.8439, 0.5964]], "relaxed_in": "r²SCAN+rVV10", "starting_structure": "a calculated one from the Alexandria database"}, "ground_state": {"method": "r²SCAN+rVV10", "program": "dft", "energy_above_hull_meV_per_atom": 29}, "notes_on_the_results": {"notes": ["By their coarse meshes of k-points, the list's energies can be several meV off.", "The magnetic order is undecided, since the lowest states are too close to rank with confidence. One of them has opposed spins and no net moment, and the values are for another.", "No state is clearly lower than this one, of those found from seven collinear starts. The list's distances and energies, per U, are from rougher runs with fewer k-points, on the structure relaxed from parallel spins. With the full k-points, and relaxed only where that promised a gain, the best other state lies 0.3 meV per U lower. That is so slight that parallel spins are shown by convention. The list leaves out further states, from +68 up.", "It is a half-metal, with its gap in the minority spin. r²SCAN puts the filled 5f levels of uranium too high and the empty ones too low, which can close a gap, and then makes its magnetic order and spin polarisation unreliable."]}}